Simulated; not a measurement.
{"formula": "WRh6Sn", "space_group": "P4/mmm", "property": "relaxed structure and formation energy", "method": {"name": "r²SCAN", "program": "dft", "known_error": "On alloys and other crystals with few anions or none in our tests, it missed measured formation enthalpies by 0.05 eV per atom and volumes by 1.5% on average. Its competing phases and elements may have used one too. Put on one zero, their energies agreed within 0.13 meV per atom in nine of ten, but about one magnetic run in fifty ended in another state."}, "notes": ["A learned potential took the relaxation's first steps, and DFT finished it. No distortion of lower symmetry was looked for, except any that an order of spins or orbitals brings, so the crystal may be unstable against one.", "The values with spin–orbit coupling rest on a further run, with no atom moved. All the others leave it out.", "The hull is built from a list of measured and predicted phases of these elements, in the same method. Most of those were relaxed by a learned potential and then loosely by DFT, which in a few left the potential's cell as it was.", "In our tests the cohesive energies of 22 transition metals missed by 0.4 eV per atom on average, and a compound carries its elements' errors in proportion.", "The states at the Fermi level are averaged over about 0.1 eV.", "A label such as Rh1 counts that element's sites, in the structure's order.", "The formation energy is relative to bcc W, fcc Rh and grey Sn.", "Our list of phases has no other structure of this formula, so none was compared.", "r²SCAN puts grey tin, the reference for Sn, about 0.1 eV per atom too far below white tin, the metal (against the real difference in Mehl et al., arXiv:2010.07168). So a metal's formation energy can be about 0.1 eV too high for each Sn atom, as our fit to measured intermetallics also finds, with a wide scatter. That changes its energy above the hull only where elemental Sn is a competing phase."], "structure": {"cell": {"a": 3.873, "c": 7.783}, "sites": [["W", "1a", 0, 0, 0], ["Rh", "1c", 0.5, 0.5, 0], ["Rh", "1d", 0.5, 0.5, 0.5], ["Rh", "4i", 0, 0.5, 0.2363], ["Sn", "1b", 0, 0, 0.5]], "relaxed_in": "r²SCAN", "before_relaxation": {"source": "a calculated one from the Alexandria database", "space_group": "P4/mmm", "cell": {"a": 3.906, "c": 7.862}, "sites": [["W", "1a", 0, 0, 0], ["Rh", "1c", 0.5, 0.5, 0], ["Rh", "1d", 0.5, 0.5, 0.5], ["Rh", "4i", 0, 0.5, 0.2368], ["Sn", "1b", 0, 0, 0.5]]}}, "values": {"formation_energy_eV_per_atom": -0.325, "energy_above_hull_meV_per_atom": 0, "cohesive_energy_eV_per_atom": 5.81, "band_gap_eV": 0.0, "states_at_fermi_level_per_eV_per_atom": 0.56, "unenhanced_sommerfeld_coefficient_mJ_per_K2_per_mol_of_atoms": 1.31, "density_g_per_cm3": 13.09, "volume_Å3_per_atom": 14.59, "magnetic_order": "none", "formation_energy_with_spin_orbit_eV_per_atom": -0.318, "band_gap_with_spin_orbit_eV": 0.0, "states_at_fermi_level_with_spin_orbit_per_eV_per_atom": 0.56, "dimensions_of_bonding": 3, "is_polar": false, "nearest_neighbours_Å": {"Rh–Rh": 2.67, "W–Rh": 2.67, "Rh–Sn": 2.74}, "neighbours": {"W": "12 Rh (8 at 2.67 and 4 at 2.74 Å) [cuboctahedron]", "Rh1": "8 Rh at 2.67 Å and 4 W at 2.74 Å [cuboctahedron]", "Rh2": "4 Sn at 2.74 Å and 8 Rh at 2.82 Å [cuboctahedron]", "Rh3": "2 W at 2.67 Å, 8 Rh (2 at 2.67, 4 at 2.74 and 2 at 2.82 Å) and 2 Sn at 2.82 Å [cuboctahedron]", "Sn": "12 Rh (4 at 2.74 and 8 at 2.82 Å) [cuboctahedron]"}, "shortest_distances_of_other_pairs_Å": {"W–W": 3.87, "Sn–Sn": 3.87, "W–Sn": 3.89}, "lowest_mixture_of_other_formulas": [{"formula": "Rh2Sn", "space_group": "Pnma", "share_of_atoms": 0.375, "formation_energy_eV_per_atom": -0.373, "structure_is_from": "the Materials Project"}, {"formula": "WRh5", "space_group": "Cmmm", "share_of_atoms": 0.375, "formation_energy_eV_per_atom": -0.202, "structure_is_from": "Alexandria"}, {"formula": "WRh3", "space_group": "P6_3/mmc", "share_of_atoms": 0.25, "formation_energy_eV_per_atom": -0.28, "structure_is_from": "the Materials Project"}], "energy_above_that_mixture_meV_per_atom": -39}, "notes_on_the_results": {"notes": ["The relaxed crystal is itself among the listed phases, one from Alexandria.", "No lower state came from starting with parallel spins."]}, "run_times": {"relaxation_and_ground_state": ["The learned potential PET-MAD, first guess at the structure, which DFT may not use (8 atoms): 13 s on 4 vCPUs (AMD EPYC).", "r²SCAN single point, 5 runs (8 atoms): from 8 s (72 k-points, spin-polarised) to 17 s (810 k-points) on 4 vCPUs (AMD EPYC), summing to 59 s.", "r²SCAN relaxation (8 atoms, 300 k-points, 4 steps): 18 s on 4 vCPUs (AMD EPYC).", "r²SCAN single point with band energies (8 atoms, 384 k-points, bands at 175 k-points): 14 s on 4 vCPUs (AMD EPYC).", "r²SCAN single point with density of states (8 atoms, 216 k-points, 1,728-point k-mesh for the density of states): 18 s on 4 vCPUs (AMD EPYC).", "r²SCAN+SOC single point with density of states (8 atoms, 216 k-points, 1,728-point k-mesh for the density of states): 21 s on 16 vCPUs (AMD EPYC).", "Together these used 14 vCPU-minutes."]}}